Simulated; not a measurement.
{"subject": "MgZnO₂ with Mo on 6.25% of the Mg sites (1.3×10²¹ cm⁻³)", "series": ["Dopants on 6.25% of the Mg sites of MgZnO₂ (1.3×10²¹ cm⁻³)", "Mo on Mg in MgZnO₂"], "host": {"name": "MgZnO₂", "space_group": "Pmc2_1", "conventional_vectors_ang": {"a": [-3.265, 0.0, 0.0], "b": [0.0, 5.614, 0.0], "c": [0.0, 0.0, -5.153]}, "about": "Its lattice was relaxed beforehand in our DFT code, with r²SCAN. It's an ordered model of an alloy whose real crystals are usually disordered.", "conduction_edge_at": "Γ", "valence_edge_at": "Γ"}, "cell": {"about": "One neutral dopant in a periodic cell with the undoped lattice, so the dopants form an ordered array, all of them substitutional, with no pairs, clusters or compensating defects. It doesn't show whether so much can be dissolved, or how much of it would be active in a real sample. In particular, one neutral dopant can't form a negative DX centre by taking another's electron.", "formula": "Mg15Zn16O32Mo", "nearest_dopants_apart_ang": 10.0, "vectors_ang": [[6.529, 5.614, 5.153], [-6.529, -5.614, 5.153], [6.529, -5.614, -5.153]]}, "structure": {"method": "r²SCAN in VASP 6.6.1 (our patched build), on a k-mesh of 3×3×3, through Γ, with our own optimiser. PBEsol first relaxed 7 starts with no symmetry in a cell of 64 atoms: the dopant on its site, with its neighbours moved out or in, with a bond broken in either of two ways, and shaken. r²SCAN then relaxed the lowest few there, each with the symmetry that it nearly had, and the best once more with no symmetry and a bond stretched. That search was repeated in a cell of 32 atoms, where free electrons cost more, and its best form, if new, was tried too. A form with less symmetry is taken only if it's lower by about 0.03 eV. In r²SCAN, a dopant whose valence differs from the replaced atom's began with a moment, and unless one is given lost it, or was lower without it. A hybrid's own relaxation, which wasn't run, might trap a carrier that this leaves free.", "known_error": "The search can miss a lower form for a dopant with two or more spare electrons. ", "site": "Mg site, beside 4 O", "point_group": "1", "keeps_the_site's_symmetry": false, "dopant's_move_ang": 0.35, "bonds_ang": ["O 1.994", "O 2.052", "O 2.065", "O 2.092"], "moment_bohr_magnetons": 3.02, "the_replaced_atom's_bonds_ang": ["O 1.957", "O 1.957", "O 1.967", "O 1.973"], "atoms_near_the_dopant_ang": ["Mo 0.000 0.000 0.000", "O -1.728 0.950 0.291", "O 0.273 -2.009 0.312", "O 1.897 0.763 0.291", "O 0.097 -0.086 -2.088", "O 0.108 -0.104 2.645", "Zn -1.625 0.892 2.348", "Zn 1.864 0.854 2.303", "Mg 0.172 -2.062 2.294", "Zn -1.511 2.830 -0.360", "Zn 1.792 2.692 -0.320", "Mg -3.233 -0.107 -0.353", "Zn -1.465 -2.893 -0.317", "Zn -1.505 0.838 -2.900", "Zn 1.750 0.820 -2.867", "Mg 0.152 -1.948 -2.863", "Mg 3.486 -0.130 -0.347", "Zn 1.885 -2.953 -0.349", "O 0.161 3.638 0.301", "O -3.095 -1.950 0.304", "O -1.476 2.717 -2.323", "O -3.123 -0.132 -2.307", "O 1.779 2.699 -2.298", "O -1.463 -2.887 -2.294", "O 3.454 -1.968 0.305", "O 3.401 -0.115 -2.304", "O 1.785 -2.885 -2.322"], "other_forms": [{"energy_over_it_eV": 0.07, "site": "Mg site, beside 4 O", "point_group": "m", "keeps_the_site's_symmetry": true, "dopant's_move_ang": 0.31, "bonds_ang": ["O 2.072", "O 2.072", "O 2.082", "O 2.271"], "moment_bohr_magnetons": 3.92}, {"energy_over_it_eV": 0.11, "site": "Mg site, beside 4 O", "point_group": "1", "keeps_the_site's_symmetry": false, "dopant's_move_ang": 0.34, "bonds_ang": ["O 1.890", "O 1.951", "O 1.956", "O 2.324"], "moment_bohr_magnetons": 2.0}, {"energy_over_it_eV": 0.3, "site": "Mg site, beside 4 O", "point_group": "m", "keeps_the_site's_symmetry": true, "dopant's_move_ang": 0.35, "bonds_ang": ["O 1.942", "O 2.028", "O 2.028", "O 2.142"], "moment_bohr_magnetons": 1.01}], "notes": ["Another site or form lies close, and the other methods might prefer it."]}, "lattice_strain": {"method": "r²SCAN in VASP 6.6.1 (our patched build): the doped cell's stress, less the undoped cell's and corrected for the plane waves' cutoff and the forces left on its atoms, over the host's stiffness. This is the strain that would free the cell, to first order, averaged over the dopant's orientations. It includes the free carriers' own effect. The bands below are at the undoped lattice, and the gap's further change is the undoped host's under this strain, in r²SCAN.", "known_error": "Against measured lattices, for 17 dopants in Si, Ge, diamond, GaAs, GaSb and two oxides, the median error in the strain over the dopants' density was 0.25 Å³, or 9%, with every sign right, which passed our check. In those oxides, Nb's in SrTiO₃ was 1% too large, and Sn's in In₂O₃ 37% too small. It has no layered host.", "mean_linear_strain_percent": 0.347, "by_axis_percent": {"along a": 1.233, "along b": 0.355, "along c": -0.548}, "linear_strain_over_the_dopants'_density_ang3": 2.62, "gap's_further_change_eV": -0.005}, "bands": {"method": "Each method is a self-consistent run in VASP 6.6.1 (our patched build) on the structure above, with a Gaussian smearing of 0.08 eV and no spin–orbit coupling. Our own script unfolds its orbitals by projecting them on the host's Bloch states. A doped cell's band edge is where most of the weight of the host's edge state has gone, so the dopant's own states may lie in the gap beyond it. Where the dopant splits degenerate states, an edge or valley is the mean of those that fold onto one k-point of the cell. Changes are from the same cell with no dopant, and an edge's own shift is against the mean potential at the cores of the host's atoms beyond the dopant's neighbours. A share on an atom is that of the weight within all the atoms' spheres. Carriers count as free where over half of their orbital (or 35%, if that gives a whole number of them) lies on the host's few states nearest the edge, or nearly all on its nearest dozen, and the edge itself holds some. Two filled orbitals that share one such state evenly count as one. The plane waves reach 430 eV, with the PAW files Mg_GW, Mo_sv, O_GW and Zn_GW. The undoped host's Fermi surface for that many carriers comes from fine k-meshes of its primitive cell, in the same method, at 0 K, and gives the rigid bands' values. The unfolded band's shift and slope at one pair of k-points then give the values with the dopant, and those with the same carriers in a uniform background in its place. Those points lie away from the array's Bragg planes, on HSE06's surface for the nearest of 0.5, 1, 2 or 3 carriers in the cell. An ordered array also slows an orbital just by mixing in the host's states that it folds nearby, as a random alloy wouldn't. So the slope is divided by that which the same mixture of up to 14 of the nearest would have in the rigid bands. The Fermi level and the edges keep the array's repulsion between those states, except among nearly level ones, whose mean is taken. The optical mass is ne²/ε₀ωp², with ωp unscreened, so a measured plasma edge lies lower by about √ε∞. It has no enhancement by phonons. None of these functionals has the carriers' dynamical screening, which narrows a real doped crystal's gap, and only the hybrid has part of their exchange. The absorption edge is the lowest vertical transition that the carriers don't block, whether or not it's allowed, with no excitons or band tails. The band that holds no carriers is taken to shift as its edge does. The array folds host states near the conduction edge onto each other, and the dopant's self-consistent potential mixes them. The scattering potential is the root-mean-square matrix element between those that first become nearly level, about 1.26 eV from the edge and 0.74 Å⁻¹ apart, times the cell's volume. Where a second band is nearly level at the same wavevector, the mean includes the element with it too, which may be zero by symmetry. In the Born approximation the rate of scattering between them goes as its square. It isn't a mobility, and says nothing of scattering between other states. It's left out where the dopant mixes them strongly with further levels. Levels are from the doped cell's valence edge, and their ranges are over the k-points that were run. The dopant's own are the states with over a quarter of their weight on it, within the energies that were looked at. For these levels, an edge that isn't well defined is taken as the undoped cell's, aligned by the potential at the cores, or, in a cell with no free carriers or partly filled band, as its lowest empty level, if that is higher.", "known_error": "The masses missed our check against measured plasma energies: for 10 pairs of host and dopant, HSE06's median error was 32%, and the meta-GGAs' 19 to 34%. In HSE06, Mo in In₂O₃ got no mass, and counts as a miss. P in Ge was within 1%, Sn in In₂O₃ about 10% too light, C in GaAs 45% too heavy, and Nb in SrTiO₃ 65% too light. Two labs' masses for Al in ZnO themselves differ by a factor of 1.8. The rise of the absorption edge, or of the Fermi level over the valence edge, missed our check: for 10 donors in oxides and GaN, HSE06's was always above the measured one, by a median of 0.24 eV, or 82%, and the meta-GGAs' by 0.23 to 0.29 eV. It had the right order in 39 of the 41 pairs of one lab's samples that differ by over 0.05 eV. The gap's narrowing by carriers missed our check: for Si in β-Ga₂O₃ and Zn in GaAs, HSE06 gave only about 12% of that inferred from measurements, and the meta-GGAs about 5%. Which of a dopant's carriers are bound, and its own levels, weren't checked against measurements, and one dopant in a cell can't be a mixture of charge states. Mo on 6.25% of In₂O₃'s In sites has no free electrons here in HSE06, though measured Mo-doped films have 2 to 5×10²⁰ cm⁻³. In our tests on F in ZnO and Al in Si, a cutoff of 620 eV with finer grids moved the meta-GGAs' change of gap, Fermi level and mass by at most 1%. For Al in 54 atoms of Si, a finer k-mesh moved HSE06's by 3%, 1% and under 1%. The array's shape matters. For 147 dopants in two shapes of cell, scaled to one concentration, r²SCAN's change of gap differed by a median of 0.012 eV (28% of it), and for one in ten by over 0.04 eV, or more than its own size. Between two shapes of cell, for 120 donors and acceptors in r²SCAN, the dopant's effect on the Fermi level differed by a median of 0.006 eV (2% of its depth), and for one in ten by over 0.04 eV (9%). Its effect on the mass differed by under 4% of the mass for nine in ten. ", "HSE06, a screened hybrid": {"k_mesh": "2×2×2, shifted off Γ", "spin": "It was started with a moment, and the array's moments are all parallel. An edge's level is the two spins' mean.", "outcome": "Each dopant gives 1 free electron to the host's conduction band, or 1.3×10²¹ cm⁻³.", "moment_bohr_magnetons": {"cell": 3.02, "in_the_dopant's_sphere": 2.41, "in_its_neighbours'": 0.19}, "undoped_gap_eV": 3.844, "gap_change_eV": -0.127, "conduction_edge": {"shift_eV": -0.199, "weight_kept_percent": 88, "on_the_dopant_percent": 8.2, "split_in_the_majority_spin_between": [{"shift_eV": -0.978, "weight_percent": 9}, {"shift_eV": -0.197, "weight_percent": 88}], "minority_spin_over_majority_eV": -0.003}, "valence_edge": {"shift_eV": -0.072, "weight_kept_percent": 90, "on_the_dopant_percent": 0.5, "minority_spin_over_majority_eV": 0.024}, "free_electrons": {"with_the_dopant": {"fermi_level_above_the_conduction_edge_eV": 1.066, "fermi_level_above_the_valence_edge_eV": 4.783, "absorption_edge's_rise_eV": 0.939, "optical_mass_in_electron_masses": 0.511, "unscreened_plasma_energy_eV": 1.89}, "undoped_in_a_uniform_background": {"gap_change_eV": -0.164, "fermi_level_above_the_conduction_edge_eV": 1.144, "absorption_edge's_rise_eV": 0.993, "optical_mass_in_electron_masses": 0.473, "unscreened_plasma_energy_eV": 1.96}, "undoped_with_rigid_bands": {"fermi_level_above_the_conduction_edge_eV": 1.103, "absorption_edge's_rise_eV": 1.116, "optical_mass_in_electron_masses": 0.488, "optical_mass_by_axis": {"along a": 0.479, "along b": 0.496, "along c": 0.488}, "unscreened_plasma_energy_eV": 1.93, "states_at_the_fermi_level_per_eV_cm3": 2.2e+21}}, "band_at_the_fermi_surface": {"slope_over_the_undoped_band's": 0.96, "with_only_the_seven_nearest_put_down_to_the_array": 0.96, "with_the_array's_own_slowing": 0.93, "weight_kept_percent": 90, "on_the_dopant_percent": 7.5, "mostly_in_its_shell": "d", "on_the_replaced_atom_when_undoped_percent": 0.6}, "scattering_potential_for_electrons_eV_ang3": 93.0, "impurity_bands_in_the_gap": [{"spin": "majority", "mean_eV": 1.87, "range_eV": [1.78, 1.96], "filled_percent": 100, "on_the_dopant_percent": 75, "on_its_neighbours_percent": 18, "can_hold_electrons": 2}, {"spin": "majority", "mean_eV": 2.97, "range_eV": [2.94, 2.98], "filled_percent": 100, "on_the_dopant_percent": 70, "on_its_neighbours_percent": 22, "can_hold_electrons": 1}], "dopant's_own_levels": [{"shell": "d", "lies": "in the gap", "spin": "majority", "mean_eV": 1.87, "range_eV": [1.78, 1.96], "filled_percent": 100, "on_the_dopant_percent": 75}, {"shell": "d", "lies": "in the gap", "spin": "majority", "mean_eV": 2.97, "range_eV": [2.96, 2.98], "filled_percent": 100, "on_the_dopant_percent": 70}, {"shell": "d", "lies": "in the conduction band", "spin": "majority", "mean_eV": 5.34, "range_eV": [5.33, 5.36], "filled_percent": 0, "on_the_dopant_percent": 69}, {"shell": "d", "lies": "in the conduction band", "spin": "majority", "mean_eV": 5.72, "range_eV": [5.65, 5.75], "filled_percent": 0, "on_the_dopant_percent": 52}, {"shell": "d", "lies": "in the conduction band", "spin": "minority", "mean_eV": 6.3, "range_eV": [5.84, 7.19], "filled_percent": 0, "on_the_dopant_percent": 59}], "energies_looked_at_eV": [-1.1, 7.2]}, "r²SCAN, a meta-GGA": {"k_mesh": "3×3×3, through Γ", "spin": "It was started with a moment, and the array's moments are all parallel. An edge's level is the two spins' mean.", "outcome": "Each dopant gives 1 free electron to the host's conduction band, or 1.3×10²¹ cm⁻³.", "moment_bohr_magnetons": {"cell": 3.02, "in_the_dopant's_sphere": 2.35, "in_its_neighbours'": 0.23}, "undoped_gap_eV": 2.658, "gap_change_eV": -0.07, "conduction_edge": {"shift_eV": -0.134, "weight_kept_percent": 78, "on_the_dopant_percent": 13.0, "split_in_the_majority_spin_between": [{"shift_eV": -0.205, "weight_percent": 78}, {"shift_eV": 0.238, "weight_percent": 19}], "minority_spin_over_majority_eV": 0.142}, "valence_edge": {"shift_eV": -0.064, "weight_kept_percent": 90, "on_the_dopant_percent": 0.5, "minority_spin_over_majority_eV": 0.021}, "free_electrons": {"with_the_dopant": {"fermi_level_above_the_conduction_edge_eV": 1.108, "fermi_level_above_the_valence_edge_eV": 3.696, "absorption_edge's_rise_eV": 1.037, "optical_mass_in_electron_masses": 0.565, "unscreened_plasma_energy_eV": 1.8}, "undoped_in_a_uniform_background": {"gap_change_eV": -0.03, "fermi_level_above_the_conduction_edge_eV": 1.101, "absorption_edge's_rise_eV": 1.082, "optical_mass_in_electron_masses": 0.504, "unscreened_plasma_energy_eV": 1.9}, "undoped_with_rigid_bands": {"fermi_level_above_the_conduction_edge_eV": 1.096, "absorption_edge's_rise_eV": 1.106, "optical_mass_in_electron_masses": 0.505, "optical_mass_by_axis": {"along a": 0.496, "along b": 0.516, "along c": 0.505}, "unscreened_plasma_energy_eV": 1.9, "states_at_the_fermi_level_per_eV_cm3": 2.3e+21}, "rigid_bands'_change_with_spin_orbit_coupling": {"fermi_level's_depth_eV": 0.0, "optical_mass_percent": 0}}, "band_at_the_fermi_surface": {"slope_over_the_undoped_band's": 0.9, "with_only_the_seven_nearest_put_down_to_the_array": 0.89, "with_the_array's_own_slowing": 0.87, "weight_kept_percent": 88, "on_the_dopant_percent": 9.9, "mostly_in_its_shell": "d", "on_the_replaced_atom_when_undoped_percent": 0.6}, "scattering_potential_for_electrons_eV_ang3": 76.0, "impurity_bands_in_the_gap": [{"spin": "majority", "mean_eV": 1.8, "range_eV": [1.71, 1.91], "filled_percent": 100, "on_the_dopant_percent": 76, "on_its_neighbours_percent": 17, "can_hold_electrons": 2}], "dopant's_own_levels": [{"shell": "d", "lies": "in the gap", "spin": "majority", "mean_eV": 1.8, "range_eV": [1.71, 1.91], "filled_percent": 100, "on_the_dopant_percent": 76}, {"shell": "d", "lies": "in the conduction band", "spin": "majority", "mean_eV": 2.82, "range_eV": [2.78, 2.96], "filled_percent": 100, "on_the_dopant_percent": 67}, {"shell": "d", "lies": "in the conduction band", "spin": "majority", "mean_eV": 4.36, "range_eV": [4.02, 4.97], "filled_percent": 0, "on_the_dopant_percent": 58}, {"shell": "d", "lies": "in the conduction band", "spin": "minority", "mean_eV": 4.91, "range_eV": [4.42, 6.13], "filled_percent": 0, "on_the_dopant_percent": 63}], "energies_looked_at_eV": [-1.2, 6.1]}, "TASK, a meta-GGA made for band gaps": {"k_mesh": "3×3×3, through Γ", "spin": "It was started with a moment, and the array's moments are all parallel. An edge's level is the two spins' mean.", "outcome": "The dopant mixes so strongly with the host's conduction band that its electrons are neither clearly free nor clearly bound, so they are given no number, Fermi level or mass.", "moment_bohr_magnetons": {"cell": 3.71, "in_the_dopant's_sphere": 2.78, "in_its_neighbours'": 0.13}, "undoped_gap_eV": 3.779, "conduction_edge": {"note": "It isn't well defined, since the dopant spreads its weight over levels that lie well apart.", "split_in_the_majority_spin_between": [{"shift_eV": -0.405, "weight_percent": 55}, {"shift_eV": 0.076, "weight_percent": 41}]}, "valence_edge": {"shift_eV": -0.047, "weight_kept_percent": 92, "on_the_dopant_percent": 0.6, "minority_spin_over_majority_eV": 0.029}, "impurity_bands_in_the_gap": [{"spin": "majority", "mean_eV": 2.49, "range_eV": [2.48, 2.49], "filled_percent": 100, "on_the_dopant_percent": 79, "on_its_neighbours_percent": 15, "can_hold_electrons": 1}, {"spin": "majority", "mean_eV": 2.78, "range_eV": [2.78, 2.78], "filled_percent": 100, "on_the_dopant_percent": 77, "on_its_neighbours_percent": 16, "can_hold_electrons": 1}, {"spin": "majority", "mean_eV": 3.61, "range_eV": [3.42, 3.64], "filled_percent": 100, "on_the_dopant_percent": 67, "on_its_neighbours_percent": 21, "can_hold_electrons": 1}], "dopant's_own_levels": [{"shell": "d", "lies": "in the gap", "spin": "majority", "mean_eV": 2.49, "range_eV": [2.48, 2.49], "filled_percent": 100, "on_the_dopant_percent": 79}, {"shell": "d", "lies": "in the gap", "spin": "majority", "mean_eV": 2.78, "range_eV": [2.78, 2.78], "filled_percent": 100, "on_the_dopant_percent": 77}, {"shell": "d", "lies": "in the gap", "spin": "majority", "mean_eV": 3.61, "range_eV": [3.42, 3.64], "filled_percent": 100, "on_the_dopant_percent": 68}, {"shell": "d", "lies": "in the conduction band", "spin": "majority", "mean_eV": 4.38, "range_eV": [4.26, 4.46], "filled_percent": 54, "on_the_dopant_percent": 60}, {"shell": "d", "lies": "in the conduction band", "spin": "majority", "mean_eV": 5.4, "range_eV": [5.18, 5.91], "filled_percent": 0, "on_the_dopant_percent": 53}, {"shell": "d", "lies": "in the conduction band", "spin": "minority", "mean_eV": 6.8, "range_eV": [6.24, 8.1], "filled_percent": 0, "on_the_dopant_percent": 55}], "energies_looked_at_eV": [-1.1, 7.3]}, "LAK, a meta-GGA made for gaps and bonding": {"k_mesh": "3×3×3, through Γ", "spin": "It was started with a moment, and the array's moments are all parallel. An edge's level is the two spins' mean.", "outcome": "Each dopant gives 1 free electron to the host's conduction band, or 1.3×10²¹ cm⁻³.", "moment_bohr_magnetons": {"cell": 3.02, "in_the_dopant's_sphere": 2.38, "in_its_neighbours'": 0.26}, "undoped_gap_eV": 2.852, "gap_change_eV": 0.076, "conduction_edge": {"shift_eV": 0.013, "weight_kept_percent": 53, "on_the_dopant_percent": 23.0, "split_in_the_majority_spin_between": [{"shift_eV": -0.298, "weight_percent": 44}, {"shift_eV": 0.067, "weight_percent": 53}], "minority_spin_over_majority_eV": -0.107}, "valence_edge": {"shift_eV": -0.063, "weight_kept_percent": 90, "on_the_dopant_percent": 0.5, "minority_spin_over_majority_eV": 0.022}, "free_electrons": {"with_the_dopant": {"fermi_level_above_the_conduction_edge_eV": 0.957, "fermi_level_above_the_valence_edge_eV": 3.884, "absorption_edge's_rise_eV": 1.029, "optical_mass_in_electron_masses": 0.569, "unscreened_plasma_energy_eV": 1.79}, "undoped_in_a_uniform_background": {"gap_change_eV": -0.011, "fermi_level_above_the_conduction_edge_eV": 1.086, "absorption_edge's_rise_eV": 1.083, "optical_mass_in_electron_masses": 0.504, "unscreened_plasma_energy_eV": 1.9}, "undoped_with_rigid_bands": {"fermi_level_above_the_conduction_edge_eV": 1.084, "absorption_edge's_rise_eV": 1.092, "optical_mass_in_electron_masses": 0.505, "optical_mass_by_axis": {"along a": 0.496, "along b": 0.513, "along c": 0.505}, "unscreened_plasma_energy_eV": 1.9, "states_at_the_fermi_level_per_eV_cm3": 2.3e+21}}, "band_at_the_fermi_surface": {"slope_over_the_undoped_band's": 0.89, "with_only_the_seven_nearest_put_down_to_the_array": 0.89, "with_the_array's_own_slowing": 0.87, "weight_kept_percent": 87, "on_the_dopant_percent": 10.0, "mostly_in_its_shell": "d", "on_the_replaced_atom_when_undoped_percent": 0.6}, "impurity_bands_in_the_gap": [{"spin": "majority", "mean_eV": 1.67, "range_eV": [1.57, 1.78], "filled_percent": 100, "on_the_dopant_percent": 75, "on_its_neighbours_percent": 17, "can_hold_electrons": 2}, {"spin": "majority", "mean_eV": 2.73, "range_eV": [2.62, 2.75], "filled_percent": 100, "on_the_dopant_percent": 69, "on_its_neighbours_percent": 22, "can_hold_electrons": 1}], "dopant's_own_levels": [{"shell": "d", "lies": "in the gap", "spin": "majority", "mean_eV": 1.67, "range_eV": [1.57, 1.78], "filled_percent": 100, "on_the_dopant_percent": 75}, {"shell": "d", "lies": "in the gap", "spin": "majority", "mean_eV": 2.74, "range_eV": [2.62, 2.98], "filled_percent": 100, "on_the_dopant_percent": 68}, {"shell": "d", "lies": "in the conduction band", "spin": "majority", "mean_eV": 4.13, "range_eV": [4.12, 4.15], "filled_percent": 0, "on_the_dopant_percent": 68}, {"shell": "d", "lies": "in the conduction band", "spin": "majority", "mean_eV": 4.5, "range_eV": [4.14, 5.14], "filled_percent": 0, "on_the_dopant_percent": 60}, {"shell": "d", "lies": "in the conduction band", "spin": "minority", "mean_eV": 5.08, "range_eV": [4.49, 6.35], "filled_percent": 0, "on_the_dopant_percent": 63}], "energies_looked_at_eV": [-1.2, 6.4]}, "agreement": "The methods that give one agree on the number of free carriers. At the undoped lattice the gap narrows in HSE06 and r²SCAN, and widens in LAK. Against the rigid bands', the optical mass changes by no more than 8% in HSE06, and rises in r²SCAN and LAK. That difference may be due to the correction for the array, rather than to the functionals."}, "run_times": ["PBEsol relaxation of a doped cell in VASP, 14 runs (32 to 64 atoms): 109 to 1,630 s each on 8 vCPUs (AMD EPYC, Intel Xeon).", "r²SCAN relaxation of a doped cell in VASP, 11 runs (32 to 64 atoms): 1,218 to 7,294 s each on 32 vCPUs (AMD EPYC, Intel Xeon).", "r²SCAN bands of the doped cell in VASP (64 atoms): 1,022 s on 32 vCPUs (AMD EPYC).", "r²SCAN bands of the undoped cell in VASP (64 atoms): 362 s on 32 vCPUs (Intel Xeon).", "r²SCAN bands of the undoped cell with carriers in a uniform background in VASP (64 atoms): 513 s on 32 vCPUs (Intel Xeon).", "TASK bands of the doped cell in VASP (64 atoms): 1,219 s on 32 vCPUs (AMD EPYC).", "TASK bands of the undoped cell in VASP (64 atoms): 413 s on 32 vCPUs (AMD EPYC).", "LAK bands of the doped cell in VASP (64 atoms): 1,072 s on 32 vCPUs (Intel Xeon).", "LAK bands of the undoped cell in VASP (64 atoms): 369 s on 32 vCPUs (AMD EPYC).", "LAK bands of the undoped cell with carriers in a uniform background in VASP (64 atoms): 473 s on 32 vCPUs (AMD EPYC).", "HSE06 bands of the doped cell in VASP (64 atoms): 7,649 s on 32 vCPUs (AMD EPYC).", "HSE06 bands of the undoped cell in VASP (64 atoms): 3,772 s on 32 vCPUs (Intel Xeon).", "HSE06 bands of the undoped cell with carriers in a uniform background in VASP (64 atoms): 2,348 s on 32 vCPUs (AMD EPYC).", "r²SCAN stress of the doped cell in VASP (64 atoms): 1,576 s on 32 vCPUs (Intel Xeon).", "r²SCAN stress of the undoped cell in VASP (64 atoms): 757 s on 16 vCPUs (AMD EPYC)."]}